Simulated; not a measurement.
{"formula": "Sb8Se3S9", "space_group": "P-1", "property": "point defect", "of": {"defect": "N on S's site", "site": ["S", "2i", 0.4776, 0.8063, 0.2051]}, "method": {"name": "r²SCAN+rVV10 supercell at one k-point, searched from several starting structures in PBEsol, corrected for its size, and set against HSE06's band edges", "program": "VASP 6.6.1, with our DFT code for the band edges and the permittivity, and pydefect 0.10.1 for the correction", "known_error": "Twenty-four acceptors' levels were 0.26 eV from measured ones on average, and mostly too deep; formation energies were 0.5 eV off for Schottky and Frenkel pairs, nearly all in halides, and a like calculation of neutral oxygen vacancies was 0.8 eV off."}, "notes": ["N₂ is taken as no richer than at 1000 K and 1 bar, and all else is at 0 K.", "The remaining notes are on the crystal's structure and ground state.", "The gap in r²SCAN+rVV10 is typically 20 to 30% too narrow, by our tests."], "caution": "Some of these results are doubtful; see the notes after them.", "structure": {"cell": {"a": 7.746, "b": 11.295, "c": 12.222, "alpha": 90.31, "beta": 108.35, "gamma": 90}, "sites": [["Sb", "2i", 0.0511, 0.4671, 0.3536], ["Sb", "2i", 0.113, 0.3342, 0.9701], ["Sb", "2i", 0.1396, 0.8228, 0.5312], ["Sb", "2i", 0.2049, 0.96, 0.1508], ["Sb", "2i", 0.3083, 0.0334, 0.8532], ["Sb", "2i", 0.3606, 0.168, 0.473], ["Sb", "2i", 0.3928, 0.6721, 0.0293], ["Sb", "2i", 0.4448, 0.5336, 0.6462], ["Se", "2i", 0.0186, 0.1958, 0.7832], ["Se", "2i", 0.0961, 0.8691, 0.944], ["Se", "2i", 0.2711, 0.3048, 0.2863], ["S", "2i", 0.0633, 0.0613, 0.3783], ["S", "2i", 0.1461, 0.3757, 0.5458], ["S", "2i", 0.187, 0.5591, 0.1204], ["S", "2i", 0.2284, 0.6893, 0.7044], ["S", "2i", 0.3143, 0.4431, 0.8739], ["S", "2i", 0.3492, 0.6203, 0.4515], ["S", "2i", 0.3983, 0.1231, 0.0468], ["S", "2i", 0.4345, 0.9414, 0.6212], ["S", "2i", 0.4776, 0.8063, 0.2051]], "relaxed_in": "r²SCAN+rVV10", "starting_structure": "an ordered model of a disordered alloy, made by putting other elements into a structure from the Materials Project or the Crystallography Open Database and relaxing it with the learned potential PET-OMat"}, "values": {"host_band_gap_eV": 1.68, "stable_charges": [3, -1], "further_charges_may_be_stable": true, "transition_levels": [{"charges": "+3/-1", "above_valence_band_eV": 0.36, "below_conduction_band_eV": 1.32}], "formation_energy_with_fermi_level_at_valence_band_top_eV": {"+3": 1.64, "+2": 2.14, "+1": 2.55, "-1": 3.09}, "formation_energy_with_fermi_level_in_mid_gap_eV": 2.25, "growth_for_these_energies": {"favours_the_defect": "most", "chemical_potentials_from_elements_at_0_K_eV": {"N": -1.03, "S": -0.53}, "in_equilibrium_with": ["N₂ gas at 1000 K and 1 bar", "elemental Sb", "solid Sb₂Se₃ from the Materials Project"]}}, "ground_state": {"method": "r²SCAN+rVV10", "program": "our DFT code", "energy_above_hull_meV_per_atom": 4, "magnetic_order": "none"}, "notes_on_the_results": {"notes": ["Charges from +3 to −1 were calculated, in a supercell of 80 atoms whose images lie 12.2 Å apart. There, at one mean-value k-point, away from Γ, VASP relaxed 18 defect structures with PBEsol, and then, with r²SCAN+rVV10, the best at each charge that the defect held. A relaxation stops, often at its first step in the second functional, once it is predicted to gain under 4 meV more in the first or 8 meV in the second, and that gain is counted. One that runs out of steps may have up to 50 meV left. The size correction (after Kumagai and Oba) uses a static permittivity of 12 to 106 by axis. Of three sites it is on the one that is lowest at a charge of −1, by 0.09 and 0.11 eV in PBEsol. Its other charges were started only there, and on another site its levels may differ. Of the nine sites that S has, only three were calculated.", "Aligned by the mean electrostatic potential, HSE06's valence-band top lies 0.23 eV below r²SCAN+rVV10's, and its conduction-band bottom 0.16 eV above r²SCAN+rVV10's, whose gap is 1.29 eV with the supercell's settings. These values leave out spin–orbit coupling, which narrows the ground state's gap by 0.04 eV. Unless it is said below, a deep level stays put while those edges move, so its depth changes by that edge's shift.", "The level (+3/−1) is where those two charges cross, but the charge 0 may be stable between them, since the search for a trapped hole found only one that has at most a quarter of its orbital on any one atom, and whose depth this method can't give. Whatever that state's energy, the charges +1 and −1 cross 0.27 eV above the valence-band top and 1.41 eV below the conduction-band bottom, so the acceptor level is at least that deep. The charge of +3 may not be stable at all, since the state at a charge of 0 may lie lower.", "At a charge of −1, it has 3 Sb at 2.09 to 2.15 Å, where S had 3 Sb at 2.53 to 2.70 Å, and lies 0.5 Å off the site. At a charge of +3, it has 1 S at 1.67 Å and 2 Sb at 2.06 to 2.37 Å, where S had 3 Sb at 2.53 to 2.70 Å (of which 1 Sb is now 4.79 Å away), and lies 2.0 Å off the site.", "At a charge of +1 it or the atoms near it can rearrange, but the best such structure that was found misses being stable by 0.18 eV where it comes nearest: it has 1 S at 1.74 Å and 2 Sb at 2.14 Å, where S had 3 Sb at 2.53 to 2.70 Å (of which 1 Sb is now 4.37 Å away), and lies 1.4 Å off the site.", "These energies put the crystal 4 meV per atom above its competing phases of other formulas, which is within the functional's error, so it is taken as level with them, which narrows the chemical potentials' range or fixes them.", "These further numbers aren't settled. A state at a charge of 0 isn't counted, since a carrier might trap itself more deeply. If it is counted, then by r²SCAN+rVV10's own states, at +3, +2, +1, 0 and −1, (0/−1) lies 0.03 eV inside the valence band, and (+3/−1) lies 0.36 eV above the valence-band top. A carrier in a wide orbital is counted from its band edge there, and moves with it from r²SCAN to HSE06. The energy of a hole in a wide orbital depends on the cell. At its one k-point, the perfect crystal's highest filled level lies 0.15 eV below the valence-band top. At a charge of 0 the search for a trapped hole found one that is bound by 0.14 eV, but only 21% of it lies on its leading atom. The distortion that traps the hole costs 0.30 eV, so that its light would peak at 1.23 eV.", "At a charge of +3 it has moved so far that it is really an interstitial beside a vacancy. Only the nearest neighbours are listed, so longer bonds may be left out."]}, "run_times": {"this_property": ["Our DFT code, r²SCAN single point, 2 runs (40 atoms): 12 s (12 k-points) and 31 s (45 k-points) on 16 vCPUs (AMD EPYC).", "Our DFT code, r²SCAN single point with band energies, 6 runs (40 atoms): from 18 s (12 k-points, bands at 15 k-points) to 62 s (12 k-points, bands at 69 k-points) on 16 vCPUs (AMD EPYC), summing to 3.8 min.", "Our DFT code, HSE06 single point with band energies (40 atoms, 6 k-points, bands at 5 k-points): 7.8 min on 32 vCPUs (AMD EPYC).", "Our DFT code, r²SCAN DFPT Γ-point phonons, permittivity and Born charges with their ground state (40 atoms, 24 k-points, further k-points of its own for the field's response): 13 min on 16 vCPUs (AMD EPYC).", "Our DFT code, r²SCAN DFPT Γ-point phonons with their ground state (40 atoms, 90 k-points): 33 min on 16 vCPUs (AMD EPYC).", "pydefect, finite-size charge corrections, 25 runs: 2 to 5 s each on 4 vCPUs (AMD EPYC), summing to 91 s.", "Its runs, timed or not, include those on the perfect crystal, and any on an element, but not those behind its hull of competing phases."]}}